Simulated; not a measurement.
{"formula": "CuAl5Te8", "space_group": "C2", "property": "electronic permittivity and Born charges", "method": {"name": "HSE06 perturbation theory, with the ions held, on the structure from r²SCAN+rVV10", "program": "dft", "known_error": "In our tests of HSE06 on 19 crystals without moments, the electronic permittivity was typically 2% from the measured one, and at worst 35% too low."}, "notes": ["The indices and the reflectance, at normal incidence, hold well below the gap and above the vibrations, and the polarisability is by Clausius and Mossotti's relation. A single permittivity is a mean over directions, and the single index and the reflectance follow from the mean electronic permittivity. The principal indices are listed lowest first, and the birefringence is their spread.", "Tensors have x along a and y in the plane of a and b, and a Born tensor is that of the atom at its site's listed position, with a row for each direction of the field. An element's sites are numbered in the structure's order.", "The structure's stability wasn't tested in HSE06.", "The values leave out spin–orbit coupling.", "The remaining notes are on the crystal's structure and ground state.", "r²SCAN+rVV10 puts Cu's and Ag's filled d levels too high, so such a compound's gap is typically 0.6 to 1.1 eV too narrow, and can close.", "With spin–orbit coupling a gap in r²SCAN+rVV10 is usually too narrow, so it needn't be nearer the real one than the gap without."], "caution": "Some of these results are doubtful; see the notes after them.", "structure": {"cell": {"a": 8.445, "b": 11.824, "c": 8.45, "beta": 89.91}, "sites": [["Cu", "2a", 0, 0, 0], ["Al", "2a", 0, 0.488, 0], ["Al", "2b", 0, 0.0107, 0.5], ["Al", "2b", 0, 0.499, 0.5], ["Al", "4c", 0.237, 0.2493, 0.7545], ["Te", "4c", 0.009, 0.6318, 0.7524], ["Te", "4c", 0.0194, 0.1299, 0.2441], ["Te", "4c", 0.243, 0.8686, 0.9879], ["Te", "4c", 0.2466, 0.8678, 0.5146]], "relaxed_in": "r²SCAN+rVV10", "starting_structure": "a guess, made by putting other elements into another crystal's structure, and relaxing or resizing it with learned potentials"}, "values": {"electronic_permittivity": 7.4, "refractive_index": 2.72, "principal_refractive_indices": [2.714, 2.72, 2.729], "birefringence": 0.015, "reflectance_below_the_gap": 0.214, "electronic_polarisability_Å3_per_formula_unit": 68.6, "electronic_permittivity_tensor": [[7.39, 0, -0.01], [0, 7.45, 0], [-0.01, 0, 7.37]], "born_charges_e": [{"site": "Cu", "mean": 0.79, "tensor": [[0.82, 0, 0.02], [0, 0.74, 0], [0.03, 0, 0.83]]}, {"site": "Al1", "mean": 2.46, "tensor": [[2.48, 0, 0.43], [0, 2.35, 0], [-0.44, 0, 2.54]]}, {"site": "Al2", "mean": 2.42, "tensor": [[2.52, 0, 0.49], [0, 2.29, 0], [-0.49, 0, 2.44]]}, {"site": "Al3", "mean": 2.4, "tensor": [[2.55, 0, -0.46], [0, 2.07, 0], [0.42, 0, 2.57]]}, {"site": "Al4", "mean": 2.43, "tensor": [[2.21, -0.07, -0.13], [0, 2.87, -0.09], [0.11, 0.12, 2.21]]}, {"site": "Te1", "mean": -1.67, "tensor": [[-1.13, 0.67, 0.03], [0.6, -1.68, 0.11], [0.01, 0.07, -2.18]]}, {"site": "Te2", "mean": -1.55, "tensor": [[-1.35, 0.45, -0.3], [0.48, -1.61, 0.19], [-0.16, 0.33, -1.7]]}, {"site": "Te3", "mean": -1.58, "tensor": [[-1.78, -0.45, 0.04], [-0.33, -1.63, 0.42], [0.23, 0.4, -1.33]]}, {"site": "Te4", "mean": -1.66, "tensor": [[-2.13, -0.05, 0.12], [-0.01, -1.67, -0.65], [0.05, -0.7, -1.18]]}]}, "ground_state": {"method": "r²SCAN+rVV10", "program": "dft", "energy_above_hull_meV_per_atom": 0, "magnetic_order": "none"}, "notes_on_the_results": {"notes": ["Those differ slightly, which adds to the error of any difference between the runs, and can by itself fail a check.", "The field's k-mesh was a little too coarse. So HSE06's response is corrected by two thirds of the change that r²SCAN shows from that mesh to a converged one, since HSE06's electronic permittivity changed by about that share in our tests. Uncorrected, the mean electronic permittivity is 7.22.", "Where the gap without exact exchange is narrow or closed, as it is here, HSE06's electronic permittivity can be far off."]}, "run_times": {"this_property": ["HSE06 single point (14 atoms, 3×3×3 k-mesh): 74 s on 16 vCPUs (Intel Xeon).", "HSE06 DFPT permittivity and Born charges with their ground state (14 atoms, 3×3×3 k-mesh): 21 min on 32 vCPUs (Intel Xeon).", "r²SCAN DFPT permittivity and Born charges with their ground state (14 atoms, 3×3×3 k-mesh): 2.5 min on 16 vCPUs (Intel Xeon).", "r²SCAN DFPT permittivity and Born charges with their ground state (14 atoms, 63 k-points, further k-points of its own for the field's response): 1.9 min on 16 vCPUs (Intel Xeon).", "Together these used 12 vCPU-hours."]}}